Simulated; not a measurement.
{"molecule": "Zr(vinyl)Cl3", "what": "How trichloro(vinyl)zirconium ionises, takes up an electron and breaks into ions, in the gas", "formula": "C2H3Cl3Zr", "ligands": {"vinyl": "vinyl"}, "about": "Each species is calculated as one molecule in vacuum, in its lowest form found. Molecules are chosen to fill series, and some have never been made.", "note": "Zr(vinyl)Cl3 has 1 further Zr–C contact at a bonding distance (2.60 Å).", "series": ["The ions of M(vinyl)Cl3, in the gas", "The ions of ZrCl3X, in the gas", "The ions of Zr(vinyl)X3, in the gas", "The ions of Zr(vinyl)₄₋ₙClₙ, in the gas", "Ions by the loss of vinyl from M(vinyl)Cl3, in the gas", "Ions by the loss of X from ZrCl3X, in the gas", "Ions by the loss of vinyl from Zr(vinyl)X3, in the gas", "Ions by the loss of Cl from M(vinyl)Cl3, in the gas", "Ions by the loss of Cl from ZrCl3X, in the gas", "Ions by the loss of X from Zr(vinyl)X3, in the gas"], "method": {"program": "PySCF 2.15.1, with density fitting. Our own code converges most of its orbitals, by direct minimisation, moves the atoms, and does some of its sums in a faster order.", "structures": "Relaxed in ωB97X-D3(BJ) and def2-TZVP (def2-SVP on C and H past 12 atoms), with core potentials beyond Kr, and with diffuse s and p functions for an anion. Differences of its forces gave the harmonic vibrations. Hirshfeld's charges and spins rest on spherical, spin-restricted Hartree–Fock atoms in their ground configurations, with fractional fillings.", "search": "A neutral's shapes, conformers and spins were searched with the learned potential OrbMol-v2, and then with DFT. Each ion was relaxed in its likely spins, first in def2-SVP, from the neutral's structure, from forms that the potential proposed and, with up to 8 atoms, from stretched and bent ones. It's the lowest form that any start reached, even if its bonds changed. Other isomers weren't searched for, and may lie lower.", "energies": "Differences of single points on those structures, with all electrons and scalar relativity (X2C), in x2c-TZVPPall with diffuse s, p and d functions (on H, x2c-TZVPall with a diffuse s). Each electronic state is the lowest found in ωB97X-D3(BJ), and the other methods start from it. Open shells are unrestricted, and so is a singlet where that was found to lower it. The main method is ωB97M-V, whose VV10 term is added after convergence, and B2GP-PLYP is a double hybrid. Each species has the spin that is lowest in ωB97M-V, unless all three other functionals put another lower. PBE0, and r²SCAN more so, tend to spread a hole or an extra electron too widely, which makes such ions too stable. An anion counts only if it holds its electron, in ωB97M-V and at its own structure, since the energy of one that doesn't depends on the basis.", "CCSD(T)": "On BHandHLYP's determinant of the same state, in x2c-QZVPPall with diffuse s to f functions (on H, x2c-TZVPPall with diffuse s and p). The empty orbitals are cut to the natural ones with fillings over about 10⁻⁴, and MP2 adds the rest. The valence is correlated, with the outer core of groups 1 to 12 and the filled d shell of groups 13 and 14. It isn't extrapolated to a complete basis.", "shared_terms": "Every method's value includes the same spin–orbit shift, from two-component X2C with Boettger's screening, in a split-valence basis, with 30% exact and 70% non-collinear Slater exchange, whose spin part is scaled where a transition metal's spin would otherwise change. In tests that scaling itself lowered a state by up to 0.14 eV (2% of an ionisation energy), and which states had it isn't recorded. The shift can also miss much of a degenerate level's lowering, which matters most in small radicals of heavy metals. Adiabatic values and thresholds are for 0 K, with the same unscaled zero-point energies. Vertical ones have none. An affinity is positive where the anion lies below the neutral.", "neutrals_whose_search_was_refined_in_PBE0-D3(BJ)_in_dft": ["Zr(vinyl)Cl3", "ZrCl3", "C2H3"]}, "checks_against_measurements": ["On 24 measured vertical ionisation energies of transition metals' compounds (d⁰ and d¹⁰ halides and oxides, metallocenes and two carbonyls), ωB97M-V is off by a mean of 0.22 eV (2.3%), which passes the limit of 5% that was set beforehand, as do its trends. It had no case like this one, so this counts as unchecked.", "On 23 measured adiabatic ionisation energies of transition metals' compounds (small oxides, carbonyls, Cp compounds and three monofluorides), ωB97M-V is off by a mean of 0.22 eV (2.9%), which passes the limit of 5% that was set beforehand, as do its trends. It had no case like this one, so this counts as unchecked.", "On 36 measured adiabatic electron affinities of transition metals' compounds (mostly oxides and carbonyls, with only two halides), ωB97M-V is off by a mean of 0.20 eV (9.8%), which passes the limit of 12% that was set beforehand, as do its trends. It had no case like this one, so this counts as unchecked.", "On 14 measured vertical detachment energies (two thirds of them of metal halides' closed-shell anions), ωB97M-V is off by a mean of 0.13 eV (2.7%), but that is too few to judge. It gave no value for 1 more. Its mean signed error is -2.0%, and its largest is 0.22 eV. Its differences between related molecules are 17% off, and 5 of the 5 that are clearly not zero have the right sign. The other methods' mean errors are PBE0-D3(BJ) 11.1% on 14, r²SCAN-D4 15.0% on 14, B2GP-PLYP-D3(BJ) 5.4% on 14, CCSD(T) 1.2% on 14.", "On 16 measured thresholds of dissociative ionisation (of halomethanes, three hydrides and three carbonyls), ωB97M-V is off by a mean of 0.25 eV (2.1%), which passes the limit of 3% that was set beforehand, as do its trends. It had no case like this one, so this counts as unchecked.", "Vertical affinities and the other thresholds have no check of their own."], "check_of_the_search": "120 of these molecules, of up to 25 atoms, were drawn at random and calculated again from other starts, with twice the search. Of 63 main-group ones, 59 kept their ionisation energies and adiabatic affinity within 0.05 eV (about 0.5% of an ionisation energy), and in 1 a value changed by over 0.2 eV or only one search found the ion. Of 57 with a transition metal, 54 kept their ionisation energies and adiabatic affinity within 0.05 eV (about 0.5% of an ionisation energy), and in none a value changed by over 0.2 eV or only one search found the ion.", "check_in_a_second_code": "Psi4 1.11 repeated ωB97M-V's single points for 56 small molecules drawn at random, from its own first guess and with no search for the electronic state. Of 99 adiabatic ionisation energies and affinities, 88 agree within 0.02 eV (about 0.2% of an ionisation energy, or 1% of an affinity), and 9 differ by over 0.1 eV. In 8 of those Psi4's total energies are the higher, as they would be if it stopped in a higher state. The median difference is 0.3 meV. ", "doubts": ["Some of these results are doubtful; see the notes after them."], "ionisation": {"vertical_ionisation_energy": {"eV": {"ωB97M-V": 10.58, "PBE0-D3(BJ)": 10.3, "r²SCAN-D4": 10.05, "B2GP-PLYP-D3(BJ)": 10.5, "CCSD(T)": 10.53}, "agreement": "They agree on its sign, and span 0.53 eV (5% of ωB97M-V's).", "of_which_eV": {"spin–orbit": 0.0}}, "adiabatic_ionisation_energy": {"eV": {"ωB97M-V": 9.41, "PBE0-D3(BJ)": 9.26, "r²SCAN-D4": 9.17, "B2GP-PLYP-D3(BJ)": 9.37, "CCSD(T)": 9.48}, "agreement": "They agree on its sign, and span 0.31 eV (3% of ωB97M-V's).", "of_which_eV": {"zero-point": -0.06, "spin–orbit": 0.0}}, "the_ion's_relaxation_from_the_neutral's_structure_in_ωB97M-V_eV": -1.11, "the_orbital_that_is_emptied_in_ωB97M-V": {"percent_on": {"C 2p": 52, "Zr 4d": 14, "Cl 3p": 13, "H 1s": 11, "C 2s": 4}, "rms_radius_Å": 1.8, "without_that_electron_it_is_a": "doublet"}}, "attachment": {"vertical_electron_affinity": {"eV": {"ωB97M-V": 0.71, "PBE0-D3(BJ)": 0.75, "r²SCAN-D4": 0.73, "B2GP-PLYP-D3(BJ)": 0.56, "CCSD(T)": 0.65}, "agreement": "They agree on its sign, and span 0.19 eV (27% of ωB97M-V's).", "of_which_eV": {"spin–orbit": 0.0}}, "adiabatic_electron_affinity": {"eV": {"ωB97M-V": 1.37, "PBE0-D3(BJ)": 1.36, "r²SCAN-D4": 1.33, "B2GP-PLYP-D3(BJ)": 1.24, "CCSD(T)": 1.31}, "agreement": "They agree on its sign, and span 0.13 eV (9% of ωB97M-V's).", "of_which_eV": {"zero-point": 0.04, "spin–orbit": 0.0}}, "anion's_vertical_detachment_energy": {"eV": {"ωB97M-V": 1.79, "PBE0-D3(BJ)": 1.77, "r²SCAN-D4": 1.7, "B2GP-PLYP-D3(BJ)": 1.63, "CCSD(T)": 1.69}, "agreement": "They agree on its sign, and span 0.16 eV (9% of ωB97M-V's).", "of_which_eV": {"spin–orbit": 0.0}}, "the_ion's_relaxation_from_the_neutral's_structure_in_ωB97M-V_eV": -0.61, "the_extra_electron's_orbital_in_the_relaxed_anion_in_ωB97M-V": {"percent_on": {"Zr 4d": 70, "C 2p": 11, "Cl 3p": 10, "beyond the free atoms' filled and partly filled shells": 7}, "rms_radius_Å": 1.8, "without_that_electron_it_is_a": "singlet"}}, "breaking": {"a_threshold_is": "The least energy that an electron has to bring, for two parts at rest in their lowest forms. An ion can appear later than that, since no barrier or rate of breaking is calculated, and attachment happens only at the molecule's resonances, which aren't calculated either. A negative threshold means that the step gives out energy. To break a bond into neutrals or an ion pair, an electron usually has to excite the molecule first, which can take several eV more than the energy given. Only the breaks that are listed were calculated, and another, such as one within a ligand or the loss of H2 or HX, may need less.", "breaks": [{"parts": [{"species": "ZrCl3", "name": "zirconium trichloride", "spins": {"ZrCl3": "doublet", "ZrCl3⁺": "singlet", "ZrCl3⁻": "singlet"}, "in_ωB97M-V_eV": {"adiabatic ionisation energy": 7.89, "adiabatic electron affinity": 1.42}}, {"species": "C2H3", "name": "vinyl radical", "spins": {"C2H3": "doublet", "C2H3⁺": "singlet", "C2H3⁻": "singlet"}, "in_ωB97M-V_eV": {"adiabatic ionisation energy": 8.45, "adiabatic electron affinity": 0.7}}], "thresholds": [{"bond dissociation energy at 0 K": "Zr(vinyl)Cl3 → ZrCl3 + C2H3", "eV": {"ωB97M-V": 3.39, "PBE0-D3(BJ)": 3.31, "r²SCAN-D4": 3.22, "B2GP-PLYP-D3(BJ)": 3.46, "CCSD(T)": 3.4}, "agreement": "They agree on its sign, and span 0.24 eV (7% of ωB97M-V's).", "of_which_eV": {"zero-point": -0.13, "spin–orbit": 0.0}}, {"dissociative ionisation": "e⁻ + Zr(vinyl)Cl3 → ZrCl3⁺ + C2H3 + 2 e⁻", "eV": {"ωB97M-V": 11.28, "PBE0-D3(BJ)": 11.12, "r²SCAN-D4": 10.99, "B2GP-PLYP-D3(BJ)": 11.29, "CCSD(T)": 11.28}, "agreement": "They agree on its sign, and span 0.30 eV (3% of ωB97M-V's).", "of_which_eV": {"zero-point": -0.11, "spin–orbit": 0.0}, "dissociation_energy_of_Zr(vinyl)Cl3⁺_into_these_in_ωB97M-V_eV": 1.86}, {"dissociative ionisation": "e⁻ + Zr(vinyl)Cl3 → ZrCl3 + C2H3⁺ + 2 e⁻", "eV": {"ωB97M-V": 11.84, "PBE0-D3(BJ)": 12.01, "r²SCAN-D4": 11.98, "B2GP-PLYP-D3(BJ)": 12.03, "CCSD(T)": 12.02}, "agreement": "They agree on its sign, and span 0.19 eV (2% of ωB97M-V's).", "of_which_eV": {"zero-point": -0.18, "spin–orbit": 0.0}, "dissociation_energy_of_Zr(vinyl)Cl3⁺_into_these_in_ωB97M-V_eV": 2.43}, {"dissociative attachment": "e⁻ + Zr(vinyl)Cl3 → ZrCl3⁻ + C2H3", "eV": {"ωB97M-V": 1.97, "PBE0-D3(BJ)": 2.02, "r²SCAN-D4": 1.94, "B2GP-PLYP-D3(BJ)": 2.16, "CCSD(T)": 1.95}, "agreement": "They agree on its sign, and span 0.22 eV (11% of ωB97M-V's).", "of_which_eV": {"zero-point": -0.15, "spin–orbit": 0.0}, "dissociation_energy_of_Zr(vinyl)Cl3⁻_into_these_in_ωB97M-V_eV": 3.34}, {"dissociative attachment": "e⁻ + Zr(vinyl)Cl3 → ZrCl3 + C2H3⁻", "eV": {"ωB97M-V": 2.69, "PBE0-D3(BJ)": 2.79, "r²SCAN-D4": 2.76, "B2GP-PLYP-D3(BJ)": 2.86, "CCSD(T)": 2.73}, "agreement": "They agree on its sign, and span 0.17 eV (6% of ωB97M-V's).", "of_which_eV": {"zero-point": -0.15, "spin–orbit": 0.0}, "dissociation_energy_of_Zr(vinyl)Cl3⁻_into_these_in_ωB97M-V_eV": 4.06}, {"ion pair": "e⁻ + Zr(vinyl)Cl3 → ZrCl3⁻ + C2H3⁺ + e⁻", "eV": {"ωB97M-V": 10.42, "PBE0-D3(BJ)": 10.72, "r²SCAN-D4": 10.69, "B2GP-PLYP-D3(BJ)": 10.73, "CCSD(T)": 10.57}, "agreement": "They agree on its sign, and span 0.31 eV (3% of ωB97M-V's).", "of_which_eV": {"zero-point": -0.2, "spin–orbit": 0.0}}]}, {"parts": [{"species": "Zr(vinyl)Cl2", "name": "dichloro(vinyl)zirconium", "spins": {"Zr(vinyl)Cl2": "doublet", "Zr(vinyl)Cl2⁺": "singlet", "Zr(vinyl)Cl2⁻": "singlet"}, "in_ωB97M-V_eV": {"adiabatic ionisation energy": 7.05, "adiabatic electron affinity, to Zr(vinyl)Cl2⁻ (rearranged)": 2.31}, "notes": ["Zr(vinyl)Cl2 has 1 further Zr–C contact at a bonding distance (2.49 Å) and 1 further Zr–H contact at a bonding distance (2.22 Å).", "Zr(vinyl)Cl2⁻ has 1 stretched or broken C–H bond (2.83 Å).", "In the search's def2-SVP, the lowest form with the neutral's bonds is a singlet 0.4 eV higher, which may not be a minimum."]}, {"species": "Cl", "name": "chlorine atom", "spins": {"Cl": "doublet", "Cl⁺": "triplet", "Cl⁻": "singlet"}, "in_ωB97M-V_eV": {"adiabatic ionisation energy": 12.99, "adiabatic electron affinity": 3.59}}], "thresholds": [{"bond dissociation energy at 0 K": "Zr(vinyl)Cl3 → Zr(vinyl)Cl2 + Cl", "eV": {"ωB97M-V": 4.89, "PBE0-D3(BJ)": 4.86, "r²SCAN-D4": 4.93, "B2GP-PLYP-D3(BJ)": 4.97, "CCSD(T)": 4.9}, "agreement": "They agree on its sign, and span 0.11 eV (2% of ωB97M-V's).", "of_which_eV": {"zero-point": -0.05, "spin–orbit": -0.04}}, {"dissociative ionisation": "e⁻ + Zr(vinyl)Cl3 → Zr(vinyl)Cl2⁺ + Cl + 2 e⁻", "eV": {"ωB97M-V": 11.93, "PBE0-D3(BJ)": 11.87, "r²SCAN-D4": 11.93, "B2GP-PLYP-D3(BJ)": 11.96, "CCSD(T)": 11.96}, "agreement": "They agree on its sign, and span 0.09 eV (1% of ωB97M-V's).", "of_which_eV": {"zero-point": -0.04, "spin–orbit": -0.04}, "dissociation_energy_of_Zr(vinyl)Cl3⁺_into_these_in_ωB97M-V_eV": 2.52}, {"dissociative ionisation": "e⁻ + Zr(vinyl)Cl3 → Zr(vinyl)Cl2 + Cl⁺ + 2 e⁻", "eV": {"ωB97M-V": 17.87, "PBE0-D3(BJ)": 17.84, "r²SCAN-D4": 17.96, "B2GP-PLYP-D3(BJ)": 17.85, "CCSD(T)": 17.8}, "agreement": "They agree on its sign, and span 0.16 eV (1% of ωB97M-V's).", "of_which_eV": {"zero-point": -0.05, "spin–orbit": -0.01}, "dissociation_energy_of_Zr(vinyl)Cl3⁺_into_these_in_ωB97M-V_eV": 8.46}, {"dissociative attachment": "e⁻ + Zr(vinyl)Cl3 → Zr(vinyl)Cl2⁻ (rearranged) + Cl", "eV": {"ωB97M-V": 2.58, "PBE0-D3(BJ)": 2.7, "r²SCAN-D4": 2.77, "B2GP-PLYP-D3(BJ)": 2.68, "CCSD(T)": 2.55}, "agreement": "They agree on its sign, and span 0.22 eV (9% of ωB97M-V's).", "of_which_eV": {"zero-point": -0.21, "spin–orbit": -0.04}, "dissociation_energy_of_Zr(vinyl)Cl3⁻_into_these_in_ωB97M-V_eV": 3.95}, {"dissociative attachment": "e⁻ + Zr(vinyl)Cl3 → Zr(vinyl)Cl2 + Cl⁻", "eV": {"ωB97M-V": 1.3, "PBE0-D3(BJ)": 1.34, "r²SCAN-D4": 1.36, "B2GP-PLYP-D3(BJ)": 1.46, "CCSD(T)": 1.38}, "agreement": "They agree on its sign, and span 0.16 eV (12% of ωB97M-V's).", "of_which_eV": {"zero-point": -0.05, "spin–orbit": 0.0}, "dissociation_energy_of_Zr(vinyl)Cl3⁻_into_these_in_ωB97M-V_eV": 2.67}, {"ion pair": "e⁻ + Zr(vinyl)Cl3 → Zr(vinyl)Cl2⁺ + Cl⁻ + e⁻", "eV": {"ωB97M-V": 8.35, "PBE0-D3(BJ)": 8.35, "r²SCAN-D4": 8.35, "B2GP-PLYP-D3(BJ)": 8.45, "CCSD(T)": 8.44}, "agreement": "They agree on its sign, and span 0.10 eV (1% of ωB97M-V's).", "of_which_eV": {"zero-point": -0.04, "spin–orbit": 0.0}}]}], "notes": ["In ωB97M-V the lowest dissociative ionisation here is e⁻ + Zr(vinyl)Cl3 → ZrCl3⁺ + C2H3 + 2 e⁻, at 11.28 eV. It's the lowest in the other methods too.", "In ωB97M-V the lowest dissociative attachment here is e⁻ + Zr(vinyl)Cl3 → Zr(vinyl)Cl2 + Cl⁻, at 1.30 eV. It's the lowest in the other methods too."]}, "structures": [{"species": "Zr(vinyl)Cl3", "spin": "singlet", "in_ωB97X-D3(BJ)": {"parts": [{"part": "Zr", "count": 1, "Hirshfeld_charge_e": 0.62}, {"part": "vinyl", "count": 1, "distances_Å": {"Zr–C": 2.142}, "Hirshfeld_charge_e": -0.07}, {"part": "Cl", "count": 2, "distances_Å": {"Zr–Cl": 2.34}, "Hirshfeld_charge_e": -0.19}, {"part": "Cl", "count": 1, "distances_Å": {"Zr–Cl": 2.323}, "Hirshfeld_charge_e": -0.17}], "angles_degrees": {"C–Zr–Cl": [107, 110], "Cl–Zr–Cl": [108, 109, 112]}, "zero_point_energy_eV": 1.223, "atoms_Å": "Zr 0.000 0.000 0.000; C 1.835 -1.754 0.566; C 0.528 -1.929 0.766; H 2.247 -0.823 0.134; H 2.623 -2.468 0.793; H 0.144 -2.849 1.191; Cl 0.625 0.186 -2.247; Cl -2.313 0.162 0.142; Cl 0.942 1.686 1.321"}}, {"species": "Zr(vinyl)Cl3⁺", "spin": "doublet", "⟨S²⟩_in_ωB97M-V": 0.75, "starts_relaxed": {"by the learned potential": 24, "by DFT": 3}, "in_ωB97X-D3(BJ)": {"parts": [{"part": "Zr", "count": 1, "Hirshfeld_charge_e": 0.76, "Hirshfeld_spin": 0.09}, {"part": "vinyl", "count": 1, "distances_Å": {"Zr–C": 2.381}, "Hirshfeld_charge_e": 0.46, "Hirshfeld_spin": 0.88}, {"part": "Cl", "count": 3, "distances_Å": {"Zr–Cl": 2.276}, "Hirshfeld_charge_e": -0.07, "Hirshfeld_spin": 0.01}], "angles_degrees": {"C–Zr–Cl": [103, 104, 105], "Cl–Zr–Cl": [114, 115]}, "zero_point_energy_eV": 1.164, "atoms_Å": "Zr 0.000 0.000 0.000; C -1.291 -0.694 -2.701; C -0.445 0.251 -2.325; H -2.265 -0.850 -2.237; H -1.004 -1.408 -3.482; H 0.352 0.785 -2.844; Cl 2.051 -0.986 0.023; Cl -1.692 -1.317 0.784; Cl -0.018 2.133 0.790"}}, {"species": "Zr(vinyl)Cl3⁻", "spin": "doublet", "⟨S²⟩_in_ωB97M-V": 0.76, "starts_relaxed": {"by the learned potential": 24, "by DFT": 3}, "in_ωB97X-D3(BJ)": {"parts": [{"part": "Zr", "count": 1, "Hirshfeld_charge_e": 0.41, "Hirshfeld_spin": 0.76}, {"part": "vinyl", "count": 1, "distances_Å": {"Zr–C": 2.209}, "Hirshfeld_charge_e": -0.4, "Hirshfeld_spin": 0.13}, {"part": "Cl", "count": 1, "distances_Å": {"Zr–Cl": 2.43}, "Hirshfeld_charge_e": -0.32, "Hirshfeld_spin": 0.03}, {"part": "Cl", "count": 2, "distances_Å": {"Zr–Cl": 2.436}, "Hirshfeld_charge_e": -0.34, "Hirshfeld_spin": 0.04}], "angles_degrees": {"C–Zr–Cl": [100, 101, 117], "Cl–Zr–Cl": [105, 107, 128]}, "zero_point_energy_eV": 1.179, "atoms_Å": "Zr 0.000 0.000 0.000; C 2.022 -2.499 0.308; C 0.936 -1.850 0.764; H 2.569 -2.148 -0.566; H 2.422 -3.399 0.781; H 0.471 -2.308 1.648; Cl 1.315 0.365 -2.011; Cl -2.351 -0.615 0.171; Cl 0.213 2.001 1.379"}}], "notes_on_the_results": {"doubts": ["The methods disagree on the spin of ZrCl3⁻: the triplet is lower in PBE0-D3(BJ), by up to 0.02 eV. The relaxed ZrCl3⁻ is taken as the singlet in every method.", "In the reference determinant of B2GP-PLYP-D3(BJ), ZrCl3⁻ is a mixture of spins (⟨S²⟩ is 0.62, against 0.00 for a pure singlet), which makes B2GP-PLYP-D3(BJ) less sure."]}, "run_times": ["ωB97X-D3(BJ) relaxations of a neutral species, with its vibrations, and its single points in four functionals and with spin–orbit coupling, and its ions at that structure, its Hartree–Fock orbitals and its dipole in small fields, in PySCF, 2 runs (8 to 9 atoms): 852 to 993 s each on 8 vCPUs (AMD EPYC).", "CCSD(T) in a quadruple-zeta basis, in PySCF, 18 runs (4 to 9 atoms): 79 to 6,107 s each on 16 vCPUs (AMD EPYC, Intel Xeon).", "search over the ions' shapes, conformers and spins, with the learned potential OrbMol-v2, 4 runs (4 to 9 atoms): 20 to 49 s each on 4 vCPUs (AMD EPYC, Intel Xeon).", "ωB97X-D3(BJ) relaxations of a cation, with its vibrations, and its single points in four functionals and with spin–orbit coupling, in PySCF, 2 runs (8 to 9 atoms): 426 to 1,003 s each on 8 vCPUs (AMD EPYC).", "ωB97X-D3(BJ) relaxations of an anion, with its vibrations, and its single points in four functionals and with spin–orbit coupling, in PySCF, 2 runs (8 to 9 atoms): 1,130 to 1,323 s each on 8 vCPUs (AMD EPYC).", "ωB97X-D3(BJ) relaxations of a neutral species, with its vibrations, and its single points in four functionals and with spin–orbit coupling, and its ions at that structure, its Hartree–Fock orbitals and its dipole in small fields, in PySCF, 3 runs (1 to 5 atoms): 20 to 479 s each on 4 vCPUs (AMD EPYC).", "ωB97X-D3(BJ) relaxations of a cation, with its vibrations, and its single points in four functionals and with spin–orbit coupling, in PySCF, 3 runs (1 to 5 atoms): 14 to 255 s each on 4 vCPUs (AMD EPYC).", "ωB97X-D3(BJ) relaxations of an anion, with its vibrations, and its single points in four functionals and with spin–orbit coupling, in PySCF, 3 runs (1 to 5 atoms): 13 to 1,141 s each on 4 vCPUs (AMD EPYC).", "CCSD(T) in a quadruple-zeta basis, in PySCF, 6 runs (1 to 5 atoms): 6 to 20 s each on 4 vCPUs (AMD EPYC).", "search over shapes, conformers and spins, with the learned potential OrbMol-v2 (8 atoms): 20 s on 4 vCPUs (Intel Xeon)."]}